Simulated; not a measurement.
{"formula": "Ag7PbP3S12", "space_group": "P2_1/c", "property": "relaxed structure and ground state", "method": {"name": "MS2", "program": "VASP 6.6.1", "in_general": "The crystal is relaxed with density functional theory in VASP, a plane-wave PAW code, using MS2, a meta-GGA functional, with spin. DFT starts from a learned potential's guess (PET-MAD or PET-OMat) where that lies near the starting structure, and from the starting structure too where the guess goes far. A few collinear magnetic orders are tried wherever a moment survives, and the relaxation keeps the starting symmetry unless such an order lowers it. All this is at 0 K, for perfectly ordered crystals, without zero-point energy, spin–orbit coupling, a Hubbard U or long-range dispersion forces. VASP gives the energies, forces and stresses, and our own optimiser moves the atoms and the cell, with the stress corrected for the finite cutoff. In our tests, runs on one structure settled in states up to 0.17 eV per atom apart, and volumes were up to 8% too small.", "caveats": ["Spin–orbit coupling, which is left out, may narrow this gap. In our tests on 186 insulators with lead, pooled over methods from PBE and r²SCAN to hybrids and G₀W₀, it took 0.3 eV off the gap in the median, and up to 1.4."]}, "structure": {"cell": {"a": 10.75, "b": 9.776, "c": 21.496, "beta": 118.85}, "sites": [["Ag", "4e", 0.0231, 0.1173, 0.4255], ["Ag", "4e", 0.0509, 0.6095, 0.561], ["Ag", "4e", 0.3352, 0.1267, 0.2481], ["Ag", "4e", 0.3174, 0.7265, 0.0803], ["Ag", "4e", 0.3532, 0.6362, 0.9147], ["Ag", "4e", 0.3756, 0.5157, 0.5256], ["Ag", "4e", 0.3936, 0.091, 0.7589], ["Pb", "4e", 0.0672, 0.5333, 0.2842], ["P", "4e", 0.0251, 0.745, 0.4154], ["P", "4e", 0.3115, 0.7391, 0.7317], ["P", "4e", 0.3409, 0.2497, 0.4053], ["S", "4e", 0.087, 0.2432, 0.6931], ["S", "4e", 0.1137, 0.245, 0.0455], ["S", "4e", 0.1254, 0.2348, 0.3506], ["S", "4e", 0.1319, 0.5591, 0.4315], ["S", "4e", 0.174, 0.6031, 0.9598], ["S", "4e", 0.1945, 0.7046, 0.7823], ["S", "4e", 0.2409, 0.589, 0.1688], ["S", "4e", 0.2878, 0.578, 0.6641], ["S", "4e", 0.3858, 0.0632, 0.8736], ["S", "4e", 0.4098, 0.2464, 0.0116], ["S", "4e", 0.4401, 0.0964, 0.3804], ["S", "4e", 0.481, 0.2494, 0.1937]], "relaxed_in": "MS2", "starting_structure": "a measured one from the Crystallography Open Database", "before_relaxation": {"space_group": "P2_1/c", "cell": {"a": 10.74, "b": 9.899, "c": 21.078, "beta": 118.68}, "sites": [["Ag", "4e", 0.0198, 0.1054, 0.4298], ["Ag", "4e", 0.0321, 0.6089, 0.5712], ["Ag", "4e", 0.3215, 0.1099, 0.2414], ["Ag", "4e", 0.3365, 0.6953, 0.0858], ["Ag", "4e", 0.3581, 0.6426, 0.9187], ["Ag", "4e", 0.3824, 0.5097, 0.5307], ["Ag", "4e", 0.3886, 0.1053, 0.7566], ["Pb", "4e", 0.0662, 0.5434, 0.2809], ["P", "4e", 0.0272, 0.7434, 0.417], ["P", "4e", 0.3133, 0.7493, 0.732], ["P", "4e", 0.3305, 0.2486, 0.4052], ["S", "4e", 0.0863, 0.2434, 0.6935], ["S", "4e", 0.1126, 0.2418, 0.0444], ["S", "4e", 0.115, 0.2376, 0.3516], ["S", "4e", 0.1424, 0.567, 0.4332], ["S", "4e", 0.173, 0.6031, 0.9599], ["S", "4e", 0.1973, 0.7095, 0.7837], ["S", "4e", 0.2389, 0.5788, 0.1696], ["S", "4e", 0.286, 0.5947, 0.66], ["S", "4e", 0.3788, 0.0693, 0.8726], ["S", "4e", 0.4021, 0.2494, 0.0137], ["S", "4e", 0.4211, 0.092, 0.3771], ["S", "4e", 0.4795, 0.2376, 0.1927]]}}, "values": {"volume_Å3_per_atom": 21.51, "density_g_per_cm3": 4.83, "formation_energy_eV_per_atom": -0.199, "band_gap_eV": 1.72, "least_direct_gap_eV": 1.72, "magnetic_order": "none"}, "measured": ["The calculation began from the structure of COD 4344998 (Fan et al., Inorganic Chemistry, 2017, doi:10.1021/acs.inorgchem.6b02667)."], "notes_on_the_results": {"notes": ["Relaxed Ag₇PbP₃S₁₂: space group P2_1/c, 92 atoms in the primitive cell, 21.51 Å³ per atom, 4.83 g/cm³", "Neighbours: Ag1 and Ag3 have 4 S at 2.52 to 2.66 Å and 1 Ag at 2.82 to 2.84 Å [AgS₄, with angles of 90 to 125°]. Ag2 has 3 S (1 at 2.46, 1 at 2.49 and 1 at 2.63 Å) and 3 Ag (1 at 2.84, 1 at 3.13 and 1 at 3.14 Å) [1 more S at 3.33 Å]. Ag4 has 4 S at 2.59 to 2.76 Å and 2 Ag at 2.97 and 3.13 Å [AgS₄, with angles of 74 to 141°]. Ag5 has 4 S at 2.53 to 2.69 Å [AgS₄, with angles of 93 to 122°]. Ag6 has 3 S (1 at 2.45, 1 at 2.47 and 1 at 2.63 Å) and 1 Ag at 2.97 Å [AgS₃, flat, with angles of 98, 103 and 159°]. Ag7 has 5 S (3 at 2.52 to 2.56 and 2 at 3.00 to 3.25 Å) and 1 Ag at 2.82 Å [1 more S at 3.55 Å]. Pb has 8 S at 2.91 to 3.41 Å [1 more S at 3.80 Å]. P1, P2 and P3 have 4 S at 2.03 to 2.09 Å. S1 has 1 P at 2.05 Å, 2 Ag at 2.66 and 3.25 Å and 2 Pb at 2.92 and 3.41 Å. S2, S10 and S12 have 1 P at 2.03 to 2.04 Å and 2 Ag at 2.49 to 2.65 Å. S3 has 1 P at 2.04 Å, 1 Ag at 2.61 Å (P–S–Ag 112°) and 2 Pb at 3.18 and 3.28 Å. S4 and S9 have 1 P at 2.09 Å, 2 Ag at 2.45 to 2.63 Å and 1 Pb at 2.91 to 3.16 Å. S5, S7 and S11 have 1 P at 2.05 to 2.06 Å and 3 Ag at 2.52 to 2.76 Å. S6 has 1 P at 2.05 Å, 1 Ag at 2.60 Å (P–S–Ag 112°) and 2 Pb at 2.91 and 3.39 Å. S8 has 1 P at 2.07 Å and 4 Ag at 2.46 to 3.00 Å. The shortest Ag–P distance is 3.29 Å, Pb–P 3.70 Å and Ag–Pb 3.99 Å.", "DFT ends in this structure both from the starting structure and from a learned potential's guess.", "Formation energy: −0.199 eV per atom, from fcc Ag (space group Fm-3m), fcc Pb (space group Fm-3m), black P (space group Cmce; measured enthalpies usually start from red P or else from white P, which lies higher) and orthorhombic S₈ (space group Fddd).", "Magnetism: no moments survive from a start with parallel spins.", "Band gap (MS2): 1.72 eV, direct, at the zone-boundary point k = (0.5, 0, 0). Spin–orbit coupling, which is left out, may narrow this gap. In our tests on 186 insulators with lead, pooled over methods from PBE and r²SCAN to hybrids and G₀W₀, it took 0.3 eV off the gap in the median, and up to 1.4. Here k is in the reciprocal axes of the conventional cell."]}, "run_times": {"this_calculation": ["The learned potential PET-MAD, first guess at the structure, which DFT may not use (92 atoms): 18 s on 4 vCPUs (Intel Xeon).", "VASP, MS2 single point, 2 runs (92 atoms, 4 k-points, spin-polarised, light settings): 71 to 73 min each on 16 vCPUs (AMD EPYC).", "VASP, MS2 single point (92 atoms, 12 k-points): 74 min on 32 vCPUs (AMD EPYC).", "The learned potential PET-OMat, finite-difference Hessian to precondition DFT's relaxation, 2 runs (92 atoms): 29 to 41 s each on 4 vCPUs.", "VASP, MS2 relaxation, 2 runs (92 atoms, 4 k-points): 3.3 h (8 steps) and 4.1 h (9 steps) on 32 vCPUs (AMD EPYC).", "VASP, MS2 single point with band energies (92 atoms, 8 k-points, bands at 62 k-points): 7.2 h on 32 vCPUs (AMD EPYC).", "Together these used 543 vCPU-hours."]}}